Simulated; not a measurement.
{"formula": "Ba2SrZr2O7", "space_group": "I4/mmm", "property": "relaxed structure and formation energy", "method": {"name": "r²SCAN", "program": "our DFT code", "known_error": "On oxides and halides in our tests, it missed measured formation enthalpies by 0.07 eV per atom and volumes by 1% on average. Its competing phases and elements may have used any of our builds. Put on one zero, their energies agreed within 0.13 meV per atom in nine of ten, but about one magnetic run in fifty ended in another state."}, "notes": ["The hull is built from a list of measured and predicted phases of these elements, in the same method. Most of those were relaxed by a learned potential and then loosely by DFT, which in a few left the potential's cell as it was.", "In our tests the cohesive energies of 22 transition metals missed by 0.4 eV per atom on average, and a compound carries its elements' errors in proportion.", "A label such as O1 counts that element's sites, in the structure's order.", "The formation energy is relative to bcc Ba, fcc Sr (ferromagnetic in r²SCAN, unlike the real metal; the moments lower that metal by about 8 meV per Sr atom), ω-Zr (lower in r²SCAN than its usual form) and O₂ molecules.", "Our list of phases has no other structure of this formula, so none was compared.", "The gap in r²SCAN is typically 20 to 30% too narrow, by our tests."], "caution": "Some of these results are doubtful; see the notes after them.", "values": {"formation_energy_eV_per_atom": -3.451, "energy_above_hull_meV_per_atom": 42, "cohesive_energy_eV_per_atom": 6.55, "band_gap_eV": 3.81, "gap_is_direct": false, "least_direct_gap_eV": 3.94, "density_g_per_cm3": 5.76, "volume_Å3_per_atom": 15.78, "magnetic_order": "none", "dimensions_of_bonding": 3, "is_polar": false, "nearest_neighbours_Å": {"Zr–O": 2.08, "Ba–O": 2.64, "Sr–O": 2.91}, "neighbours": {"Ba": "9 O (1 at 2.64, 4 at 2.89 and 4 at 2.96 Å)", "Sr": "12 O (8 at 2.91 and 4 at 2.95 Å) [SrO₁₂ cuboctahedron]", "Zr": "6 O (1 at 2.08, 4 at 2.09 and 1 at 2.11 Å) [ZrO₆ octahedron]", "O1": "2 Zr at 2.08 Å (180° apart) and 4 Sr at 2.95 Å", "O2": "1 Zr at 2.11 Å and 5 Ba (1 at 2.64 and 4 at 2.96 Å)", "O3": "2 Zr at 2.09 Å (177° apart), 2 Ba at 2.89 Å and 2 Sr at 2.91 Å"}, "shortest_distances_of_other_pairs_Å": {"Ba–Zr": 3.54, "Sr–Zr": 3.61}, "lowest_mixture_of_other_formulas": [{"formula": "BaZrO3", "space_group": "Pm-3m", "share_of_atoms": 0.833, "formation_energy_eV_per_atom": -3.596, "structure_is_from": "the Materials Project"}, {"formula": "SrO", "space_group": "Fm-3m", "share_of_atoms": 0.167, "formation_energy_eV_per_atom": -2.976, "structure_is_from": "the Materials Project"}], "energy_above_that_mixture_meV_per_atom": 42}, "structure": {"cell": {"a": 4.175, "c": 21.731}, "sites": [["Ba", "4e", 0, 0, 0.1855], ["Sr", "2a", 0, 0, 0], ["Zr", "4e", 0, 0, 0.4044], ["O", "2b", 0, 0, 0.5], ["O", "4e", 0, 0, 0.3072], ["O", "8g", 0, 0.5, 0.0933]], "relaxed_in": "r²SCAN", "before_relaxation": {"source": "a calculated one from the Alexandria database", "space_group": "I4/mmm", "cell": {"a": 4.227, "c": 21.967}, "sites": [["Ba", "4e", 0, 0, 0.1853], ["Sr", "2a", 0, 0, 0], ["Zr", "4e", 0, 0, 0.4042], ["O", "2b", 0, 0, 0.5], ["O", "4e", 0, 0, 0.307], ["O", "8g", 0, 0.5, 0.0933]]}}, "repeats": [{"of": "relaxation and ground state", "report": ["VASP relaxed Ba₂SrZr₂O₇ again in r²SCAN, from our DFT code's structure but with its own starting spins, with VASP's own PAW files and energies of the elements. Our DFT code's values are in brackets.", "It has space group I4/mmm, with a = 4.175 Å (4.175 Å), c = 21.731 Å (21.731 Å). The forces and stress were already within the tolerances, so nothing moved.", "Formation energy: −3.460 eV per atom (−3.451).", "Volume: 15.78 Å³ per atom (15.78).", "Gap: 3.80 eV (3.81)."], "run_times": {"this_calculation": ["The learned potential PET-OMat, finite-difference Hessian to precondition DFT's relaxation (12 atoms): 14 s on 4 vCPUs (AMD EPYC)."]}}], "notes_on_the_results": {"notes": ["A learned potential took the relaxation's first steps, and DFT finished it. Its relaxation looked for no distortion of lower symmetry, except any that an order of spins or orbitals brings. A separate calculation of its harmonic phonons, in the same method, gave an imaginary mode. That may mean that the crystal would distort at 0 K. These values are for the structure as given.", "Through its 9 O, Ba shares faces with 4 Ba, 1 Sr and 4 Zr, edges with 4 Ba, and corners with 4 Ba, 4 Sr and 1 Zr. Through its 12 O, Sr shares faces with 2 Ba, 4 Sr and 8 Zr, and corners with 8 Ba and 4 Sr. Through its 6 O, Zr shares faces with 4 Ba and 4 Sr, and corners with 1 Ba and 5 Zr (Zr–O–Zr 177 to 180°).", "No moments survive from a start with parallel spins.", "The band gap is indirect, from the zone-boundary point k = (0.5, 0.5, 0) to Γ. The least direct gap lies at Γ. Here k is in the reciprocal axes of the conventional cell."]}, "run_times": {"relaxation_and_ground_state": ["The learned potential PET-MAD, first guess at the structure, which DFT may not use (12 atoms): 15 s on 4 vCPUs (AMD EPYC).", "Our DFT code, r²SCAN single point, 2 runs (12 atoms): 12 s (64 k-points, spin-polarised) and 13 s (243 k-points) on 4 vCPUs (AMD EPYC).", "Our DFT code, r²SCAN relaxation (12 atoms, 64 k-points, 5 steps): 17 s on 4 vCPUs (AMD EPYC).", "Our DFT code, r²SCAN single point with band energies, 2 runs (12 atoms, 64 k-points): 7 s (bands at 11 k-points) and 14 s (bands at 52 k-points) on 4 vCPUs (AMD EPYC).", "Together these used 5.2 vCPU-minutes."]}}